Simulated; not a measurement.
{"formula": "Mg2Mn3O8", "space_group": "C2/m", "property": "band gap and magnetic moments under pressure", "method": {"name": "r²SCAN+U (U = 1.7 eV on Mn), from cells of slightly less and more volume with the shape and atoms relaxed, at 0 K", "program": "dft", "known_error": "In our tests of r²SCAN on nine mostly stiff crystals without moments, the gap's dE/d ln V was on average 1.0 eV from the measured one and its dE/dP 7 meV per GPa, though a soft crystal's error per GPa can be many times that, and those tests say nothing of a magnet's slopes."}, "notes": ["The remaining notes are on the crystal's structure and ground state.", "In our tests on oxides, the gap in r²SCAN with a U missed measured ones by 0.5 eV on average, and was about as often too wide as too narrow.", "r²SCAN+U can choose the wrong magnetic order, or give one to a crystal that really has none."], "caution": "Some of these results are doubtful; see the notes after them.", "structure": {"cell": {"a": 10.092, "b": 5.678, "c": 4.829, "beta": 107.95}, "sites": [["Mg", "4i", 0.279, 0, 0.8577], ["Mn", "2a", 0, 0, 0], ["Mn", "4h", 0, 0.2604, 0.5], ["O", "4i", 0.1036, 0, 0.4016], ["O", "4i", 0.3932, 0, 0.5777], ["O", "8j", 0.1133, 0.2268, 0.8921]], "relaxed_in": "r²SCAN+U (U = 1.7 eV on Mn)", "starting_structure": "a calculated one from the Materials Project"}, "values": {"gap_slope_with_pressure_meV_per_GPa": null, "gap_slope_with_log_volume_eV": null, "least_direct_gap_slope_with_log_volume_eV": null, "log_moment_slope_with_log_volume": null, "hydrostatic_bulk_modulus_GPa": null}, "ground_state": {"method": "r²SCAN+U", "program": "dft", "energy_above_hull_meV_per_atom": 6, "band_gap_eV": 2.52, "magnetic_order": "antiferromagnetic"}, "notes_on_the_results": {"notes": ["Under pressure the cell's shape doesn't follow smoothly, so the numbers that follow may be far off, and don't count as results. With 2% less and more volume (steps of 0.02 in ln V), and the shape and atoms relaxed, in the same magnetic order, the pressure changes by +2.94 and −2.32 GPa, which is a bulk modulus of 132 GPa. Each 1% of volume changes a by 0.08%, b by 0.25% and c by 0.35%, and the angles too. The r²SCAN+U gap changes by +47 meV when squeezed and by −54 meV when stretched, so dE/d ln V is −2.51 eV and dE/dP is 19.0 meV per GPa. The least direct gap changes by +62 meV when squeezed and by −62 meV when stretched, so its dE/d ln V is −3.11 eV and its dE/dP is 23.6 meV per GPa. The integral of the spin density's size, which is 0.74 μB per atom, changes by −0.74% when squeezed and by +0.78% when stretched, so d ln m/d ln V is 0.38.", "The remaining notes are on the crystal's structure and ground state.", "The crystal lies 6 meV per atom above another structure of this formula, one built by analogy with a form of Ca₂Pt₃O₈, in space group R-3m."]}, "run_times": {"this_property": ["r²SCAN+U relaxation in a fixed cell, 11 runs (26 atoms, 160 k-points, spin-polarised): from 51 s to 95 s (both of those: 4 steps) on 16 vCPUs (AMD EPYC), summing to 13 min.", "r²SCAN+U single point with band energies, 3 runs (26 atoms, 160 k-points, spin-polarised): from 32 s (bands at 65 k-points) to 35 s (bands at 64 k-points) on 16 vCPUs (AMD EPYC), summing to 99 s.", "Together these used 3.8 vCPU-hours."]}}